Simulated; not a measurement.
{"formula": "Y2Pt4AuSi3", "space_group": "P-4m2", "property": "plasma frequency and Fermi velocity", "method": {"name": "r²SCAN", "program": "The DFT code and BoltzTraP2 26.3.1", "known_error": "In our tests on 28 metals, its plasma frequencies missed the measured ones by 13% in the median and were mostly too high, most of all in the magnets Fe and FeSn, at 1.7 and 2.6 times the measured."}, "notes": ["BoltzTraP2 interpolated the bands from 760 irreducible k-points. The sums over the Fermi surface are at 300 K, without spin–orbit coupling. The plasma frequency is Drude's, unscreened. All electrons are taken to have one mean free path λ, which isn't calculated. Correlations that make electrons heavier are left out."], "values": {"plasma_frequency_eV": 4.5, "rms_fermi_velocity_1e5_m_per_s": 4.9, "resistivity_times_mean_free_path_1e-16_ohm_m2": 12.4, "lowest_plasma_frequency_eV": 3.53, "highest_plasma_frequency_eV": 4.91, "resistivity_times_mean_free_path_along_best_axis_1e-16_ohm_m2": 10.4, "resistivity_times_mean_free_path_along_worst_axis_1e-16_ohm_m2": 19.9}, "structure": {"cell": {"a": 4.092, "c": 10.674}, "sites": [["Y", "2g", 0, 0.5, 0.2523], ["Pt", "1a", 0, 0, 0], ["Pt", "1b", 0.5, 0.5, 0], ["Pt", "2g", 0, 0.5, 0.6601], ["Au", "1c", 0.5, 0.5, 0.5], ["Si", "1d", 0, 0, 0.5], ["Si", "2g", 0, 0.5, 0.8736]], "relaxed_in": "r²SCAN", "starting_structure": "a calculated one from the Alexandria database"}, "ground_state": {"method": "r²SCAN", "program": "dft", "energy_above_hull_meV_per_atom": 102, "magnetic_order": "none"}, "notes_on_the_results": {"notes": ["The plasma frequency is 4.91 eV in the ab plane and 3.53 along c, with a root mean square of 4.50. On their own k-mesh, these sums have 0.58 states per eV and atom at the Fermi level.", "The resistivity times λ is 10.4 × 10⁻¹⁶ Ω m² in the ab plane and 19.9 along c, with a harmonic mean of 12.4."]}, "run_times": {"this_property": ["r²SCAN single point with band energies (10 atoms, 256 k-points, bands at 50 k-points): 30 s on 4 vCPUs (Intel Xeon).", "r²SCAN single point with band energies, 6 runs (10 atoms, 256 k-points): from 10 s (bands at 276 k-points) to 58 s (bands at 760 k-points) on 16 vCPUs, summing to 2.3 min.", "BoltzTraP2, band interpolation and Boltzmann transport, 4 runs (10 atoms, 7 bands): from 4 s (50 irreducible k-points) to 8 s (760 irreducible k-points) on 4 vCPUs (AMD EPYC), summing to 20 s.", "Together these used 41 vCPU-minutes."]}}